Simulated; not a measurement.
{"formula": "Cs2GeF6", "space_group": "Fm-3m", "property": "Seebeck coefficient against doping and temperature", "of": {"carriers": "holes"}, "method": {"name": "Boltzmann equation at a constant relaxation time, on HSE06's bands with spin–orbit coupling, as our own script fitted them to its levels and r²SCAN's", "program": "The DFT code and BoltzTraP2 26.3.1", "known_error": "In our only tests with gaps over 1 eV in r²SCAN, on three oxides and TiCoSb, whose gaps reach 2.2 eV, it fell short of all 14 measured coefficients, typically by a third."}, "notes": ["BoltzTraP2 interpolated the bands from 33 k-points that symmetry leaves distinct, and misses further points near the edges by about 1 meV.", "Each mass is that of one parabolic band with as many holes and the same conductivity or Seebeck coefficient.", "While one sign of carrier conducts, the coefficient depends on how the relaxation time changes with energy, and not on its length. The second set of values has scattering in proportion to the density of states, which in doped crystals missed measurements by more, nearly always falling short, and sometimes had the wrong sign.", "Doping only moves the Fermi level in the static crystal's bands, which is crude at 10²¹ per cm³. Phonon drag and polarons are left out, and whether the crystal can be so doped or so heated isn't calculated.", "The remaining notes are on the crystal's structure and ground state.", "The gap of a halide in r²SCAN is typically 25 to 35% too narrow, by our tests."], "caution": "Some of these results are doubtful; see the notes after them.", "structure": {"cell": {"a": 8.977}, "sites": [["Cs", "8c", 0.25, 0.25, 0.25], ["Ge", "4a", 0, 0, 0], ["F", "24e", 0.2013, 0, 0]], "relaxed_in": "r²SCAN", "starting_structure": "a measured one from the Crystallography Open Database"}, "values": {"net_doping_per_cm3": [1e+18, 1e+19, 1e+20, 1e+21], "seebeck_coefficient_microvolt_per_K": {"300 K": [866, 668, 470, 270], "600 K": [923, 725, 527, 329], "900 K": [1007, 810, 612, 416]}, "seebeck_coefficient_with_scattering_by_density_of_states_microvolt_per_K": {"300 K": [873, 677, 479, 281], "600 K": [1019, 824, 627, 432], "900 K": [1115, 917, 719, 522]}, "conductivity_over_relaxation_time_1e18_per_ohm_m_s": {"300 K": [0.00019, 0.0019, 0.019, 0.18], "600 K": [0.0001, 0.001, 0.01, 0.1], "900 K": [9.7e-05, 0.00097, 0.0097, 0.096]}, "fermi_level_below_the_valence_band_top_eV": {"300 K": [-0.24, -0.18, -0.12, -0.06], "600 K": [-0.5, -0.38, -0.26, -0.14], "900 K": [-0.77, -0.59, -0.41, -0.23]}, "conductivity_mass_in_electron_masses": {"300 K": [150, 150, 150, 160], "600 K": [270, 270, 270, 280], "900 K": [290, 290, 290, 290]}, "seebeck_mass_in_electron_masses": {"300 K": [18, 18, 18, 17], "600 K": [14, 14, 14, 14], "900 K": [18, 18, 18, 18]}, "highest_power_factor_over_relaxation_time_1e10_W_per_m_K2_s": {"300 K": 1.3, "600 K": 1.1, "900 K": 1.7}, "doping_at_that_power_factor_per_cm3": {"300 K": 1e+21, "600 K": 1e+21, "900 K": 1e+21}, "seebeck_coefficient_at_that_power_factor_microvolt_per_K": {"300 K": 270, "600 K": 329, "900 K": 416}, "gap_of_these_bands_eV": 8.72}, "ground_state": {"method": "r²SCAN", "program": "dft", "energy_above_hull_meV_per_atom": 0, "magnetic_order": "none"}, "notes_on_the_results": {"notes": ["The holes are so heavy that they may hop rather than move in bands, which the calculation assumes.", "The bands are r²SCAN's, corrected by a fit to HSE06's own levels at 33 k-points. Near the edges the fit misses a point that is left out of it by about 2 meV, on average.", "The bands have a gap of 8.72 eV, against a gap of 7.36 eV in r²SCAN with spin–orbit coupling.", "Within 0.3 eV of their top, the valence bands have maxima at L (one valley), at Γ (one valley, 0.01 eV lower), at Γ (one valley, 0.05 eV lower), at L (4 valleys, 0.23 eV lower) and further off at other points. Valleys with a barrier of under 15 meV between them count as one.", "The highest power factor is sought among the dopings of 10¹⁷ to 10²¹ per cm³ that give the coefficient the carriers' own sign, and leave the Fermi level within 0.5 eV of the gap. At 300, 600 and 900 K it is still rising at one of those limits."]}, "run_times": {"this_property": ["r²SCAN+SOC single point with band energies, 4 runs (9 atoms, 4×4×4 k-mesh): from 13 s (bands at 4 k-points) to 20 s (bands at 16 k-points) on 4 vCPUs (AMD EPYC), summing to 61 s.", "r²SCAN+SOC single point with band energies (9 atoms, 4×4×4 k-mesh, bands at 34 k-points): 9 s on 16 vCPUs (AMD EPYC).", "Gaussian-process model of a hybrid's correction to the bands, 3 runs: 1 to 2 s each on 4 vCPUs (AMD EPYC), summing to 5 s.", "HSE06+SOC single point with band energies, 2 runs (9 atoms, 3×3×3 k-mesh, light settings): 27 s (bands at 3 k-points) and 78 s (bands at 26 k-points) on 16 vCPUs (AMD EPYC).", "BoltzTraP2, band interpolation and Boltzmann transport (9 atoms, 15 bands, 33 irreducible k-points): 7 s on 4 vCPUs (AMD EPYC).", "BoltzTraP2, band interpolation and search for valleys (9 atoms, 15 bands, 33 irreducible k-points): 2 s on 4 vCPUs (AMD EPYC).", "Together these used 35 vCPU-minutes."]}}